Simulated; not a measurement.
{"formula": "AgCuS", "space_group": "Pnma", "property": "quasiparticle band gap", "method": {"name": "G₀W₀ from r²SCAN with the DFT code's correction for the incomplete basis, without phonons or spin–orbit coupling, but for the values that name the coupling", "program": "The DFT code, with the basis correction from", "known_error": "In our tests on 40 compounds of Cu, G₀W₀ from r²SCAN with the basis correction and the self-energy's diagonal alone missed 26 measured band gaps by 0.3 eV on average (by 14% in the median) and by 0.8 at worst, and was too wide in 6 and too narrow in 20. It lay from 0.19 eV below to 0.78 eV above the 14 measured optical gaps, which excitons can lower, and differed from them by 7% in the median. Spin–orbit coupling was included in those tests."}, "notes": ["For the gap with spin–orbit coupling, each band edge is moved as the coupling moves it in r²SCAN.", "The remaining notes are on the crystal's structure and ground state.", "A measured crystal that otherwise matches it is reported with a distortion to a lower symmetry, which the calculated one lacks."], "structure": {"cell": {"a": 8.156, "b": 3.98, "c": 6.577}, "sites": [["Ag", "4c", 0.0127, 0.25, 0.1787], ["Cu", "4c", 0.24, 0.25, 0.8015], ["S", "4c", 0.2268, 0.25, 0.4519]], "relaxed_in": "r²SCAN", "starting_structure": "a measured one from the Crystallography Open Database"}, "values": {"band_gap_eV": 1.05, "gap_type": "direct", "valence_top_at": "Γ", "conduction_bottom_at": "Γ", "least_direct_gap_eV": 1.05, "numerical_error_eV": 0.25, "quasiparticle_weight_at_valence_top": 0.71, "quasiparticle_weight_at_conduction_bottom": 0.74, "gap_between_the_same_states_in_r²SCAN_eV": 0.65, "gap_between_the_same_states_with_bare_exchange_eV": 6.1, "band_gap_with_spin_orbit_eV": 1.06, "least_direct_gap_with_spin_orbit_eV": 1.06}, "measured": ["Measured on AgCuS (room-temperature orthorhombic (beta), Cmc21): band gap 1.25 eV (powder, 300 K, diffuse reflectance).", "Measured on AgCuS (room-temperature orthorhombic (beta), Cmc21): band gap 0.9 eV (optical diffuse reflectance)."], "ground_state": {"method": "r²SCAN", "program": "dft", "energy_above_hull_meV_per_atom": 17, "band_gap_eV": 0.65, "magnetic_order": "none"}, "notes_on_the_results": {"notes": ["On 72 k-points, with the screening and the empty bands cut off at 100 eV, G₀W₀'s gap is an unconverged 0.95 eV between the final edge states. Extrapolating the mesh, from 45 and 72 points, changes that by −0.01 eV. The DFT code's own correction for the incomplete basis, taken from two further runs on that finer mesh, one without it and one with it and with the program's own choice of bands and screening cutoff, changes it by +0.11 eV. The numerical error is about ±0.25 eV, mostly from the basis. The basis's share of that error isn't measured for this crystal, but is taken as 40% of the correction, and at least 0.25 eV.", "The compact d levels of Ag and Cu converge very slowly with the basis in GW, so where they form a band edge, the gap rests on the DFT code's correction for that basis, and may be off by a few tenths of an eV.", "Spin–orbit coupling changes r²SCAN's gap by under 0.02 eV.", "As is usual, this G₀W₀ takes only the self-energy's diagonal, and linearises the quasiparticle equation. The weights Z are from the runs without the basis correction.", "The DFT code gives the quasiparticle levels and their correction for the basis, and our own scripts extrapolate them in k-points and interpolate them onto a denser mesh of k-points.", "The remaining notes are on the crystal's structure and ground state.", "The crystal's relaxation began in space group Pmc2_1 with 12 atoms in the primitive cell, and ended within 0.03 Å of the higher symmetry of space group Pnma."]}, "run_times": {"this_property": ["G₀W₀@r²SCAN quasiparticle energies with their ground state, 2 runs (12 atoms, 573 bands, 100 eV screening cutoff): 23 s (45 k-points) and 38 s (72 k-points) on 16 vCPUs (AMD EPYC).", "r²SCAN single point with band energies (12 atoms, 108 k-points, bands at 28 k-points): 14 s on 4 vCPUs (AMD EPYC).", "G₀W₀@r²SCAN quasiparticle energies without the basis correction, with their ground state (12 atoms, 72 k-points, 573 bands, 100 eV screening cutoff): 3.0 min on 4 vCPUs (Intel Xeon).", "G₀W₀@r²SCAN quasiparticle energies with the basis correction, with their ground state (12 atoms, 72 k-points, 392 bands, 100 eV screening cutoff): 2.7 min on 4 vCPUs (Intel Xeon).", "r²SCAN+SOC single point with band energies (12 atoms, 72 k-points, with a search for the band edges over many further k-points): 23 s on 16 vCPUs (AMD EPYC).", "Together these used 46 vCPU-minutes."]}}